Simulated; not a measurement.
{"formula": "ZnSiN2", "space_group": "Pna2_1", "property": "the gap in a hybrid whose exact exchange follows the crystal's screening at every distance", "method": {"name": "a range-separated dielectric-dependent hybrid, starting from the crystal as relaxed in r²SCAN", "program": "dft", "run_in": "DD-RSH-CAM with spin–orbit coupling", "in_general": "DD-RSH-CAM (Chen et al., 2018, Phys. Rev. Materials 2, 073803) has full exact exchange at short range, and at long range a share 1/ε∞, by r²SCAN. Elements beyond Ni bring spin–orbit coupling, except beside some lanthanides. Zero-point motion is omitted. On 37 semiconductors without O or Cu, at measured cells, its mean error was 0.16 eV, and plain HSE06's 0.22. Many oxides' gaps are 0.5 to 1 eV too wide. The DFT code gives the permittivity, the screening and the levels. Our own scripts fit the range, and find the band edges, taking levels between the k-mesh's points from a like hybrid of shorter range."}, "notes": ["The DFT code calculated the crystal as relaxed in r²SCAN, with no atom moved, and made its orbitals self-consistent in the dielectric-dependent hybrid DD-RSH-CAM. Here its share of exact exchange falls from 100% at short range to 20.9% at long range, and the rest is PBE's. The share is half way down when two electrons are 0.33 Å apart."], "structure": {"cell": {"a": 5.235, "b": 6.254, "c": 5.022}, "sites": [["Zn", "4a", 0.0836, 0.1245, 0], ["Si", "4a", 0.0727, 0.6251, 0.001], ["N", "4a", 0.0555, 0.5988, 0.3469], ["N", "4a", 0.1077, 0.1519, 0.4055]], "relaxed_in": "r²SCAN", "starting_structure": "a calculated one from the Materials Project"}, "values": {"band_gap_by_DD-RSH-CAM_in_eV": 5.55, "excess_of_the_least_direct_gap_over_the_band_gap_by_DD-RSH-CAM_in_eV": 0.38, "electronic_permittivity_by_r²SCAN": 4.79, "inverse_range_of_the_screening_in_Å⁻¹": 1.45}, "notes_on_the_results": {"notes": ["The share at long range is the inverse of the electronic permittivity, which by perturbation theory in r²SCAN is 4.79, the mean of the principal values 4.69, 4.82 and 4.87.", "The inverse range, μ = 1.45 Å⁻¹, is fitted to the screening, as calculated at 688 wavevectors in the random-phase approximation on r²SCAN's bands.", "Band gap in DD-RSH-CAM, with spin–orbit coupling: 5.55 eV, indirect, from the zone-boundary point k = (0, 0.5, 0.5) to Γ. The least direct gap is 5.93 eV, at Γ. Without the coupling the band gap is the same. Here k is in the reciprocal axes of the conventional cell."]}, "run_times": {"this_calculation": ["r²SCAN DFPT permittivity and Born charges with their ground state (16 atoms, 72 k-points, further k-points of its own for the field's response): 11 s on 16 vCPUs (AMD EPYC).", "RPA@r²SCAN dielectric matrix at one q-point with its ground state (16 atoms, 4 k-points, 686 empty bands, 150 eV screening cutoff): 15 s on 16 vCPUs (AMD EPYC).", "DD-RSH-CAM single point (16 atoms, 36 k-points): 24 s on 16 vCPUs (AMD EPYC).", "DD-RSH-CAM's screened stand-in single point with band energies (16 atoms, 36 k-points, bands at 8 k-points): 1.9 min on 16 vCPUs (Intel Xeon).", "r²SCAN+SOC single point with band energies (16 atoms, 36 k-points, with a search for the band edges over many further k-points): 7 s on 16 vCPUs (AMD EPYC).", "DD-RSH-CAM+SOC single point (16 atoms, 36 k-points): 2.0 min on 16 vCPUs (AMD EPYC).", "DD-RSH-CAM's screened stand-in+SOC single point with band energies (16 atoms, 36 k-points, bands at 1 k-point): 8.9 min on 16 vCPUs (Intel Xeon).", "Together these used 3.7 vCPU-hours."]}}